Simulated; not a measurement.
{"formula": "LiTl2ScF6", "space_group": "Fm-3m", "property": "spin–orbit splittings at the band edges", "method": {"name": "r²SCAN with spin–orbit coupling", "program": "dft", "known_error": "In our tests on 11 semiconductors with no atom heavier than tellurium, r²SCAN's split-off energies were typically 5% under the measured ones (in Carrier and Wei, arXiv:cond-mat/0403409), while its gaps are usually too narrow, and its spin splittings have had only one test against measurement (Sakano et al., arXiv:1205.3005)."}, "notes": ["The bands, and so the gap, were made self-consistent with spin–orbit coupling, with no atom moved.", "The crystal has an inversion, which with time reversal keeps every level twofold, so no band's spins are split.", "The remaining notes are on the crystal's structure and ground state.", "The gap of a halide in r²SCAN is typically 25 to 35% too narrow, by our tests.", "With spin–orbit coupling a gap in r²SCAN is usually too narrow, so it needn't be nearer the real one than the gap without."], "structure": {"cell": {"a": 8.334}, "sites": [["Li", "4a", 0, 0, 0], ["Tl", "8c", 0.25, 0.25, 0.25], ["Sc", "4b", 0.5, 0.5, 0.5], ["F", "24e", 0.2563, 0, 0]], "relaxed_in": "r²SCAN", "starting_structure": "a calculated one from the Alexandria database"}, "values": {"r²SCAN_gap_without_the_coupling_eV": 4.87, "r²SCAN_gap_with_the_coupling_eV": 4.62, "valence_top_at": "X", "conduction_bottom_at": "X", "valence_spin_splitting_meV": 0, "valence_spin_splitting_coefficient_α_eV_Å": 0, "conduction_spin_splitting_meV": 0, "conduction_spin_splitting_coefficient_α_eV_Å": 0}, "ground_state": {"method": "r²SCAN", "program": "dft", "energy_above_hull_meV_per_atom": 0, "magnetic_order": "none"}, "notes_on_the_results": {"notes": ["Without the coupling, neither edge is a threefold level that lies clear of the other bands, so no split-off energy is given."]}, "run_times": {"this_property": ["r²SCAN+SOC single point with band energies (10 atoms, 4×4×4 k-mesh, with a search for the band edges over many further k-points): 8 s on 16 vCPUs (Intel Xeon)."]}}